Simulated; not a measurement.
{"formula": "Au2MnSn", "space_group": "P4/mmm", "property": "Mössbauer parameters", "of": {"nucleus": "119Sn"}, "method": {"name": "r²SCAN", "program": "dft", "known_error": "In our tests its isomer shifts missed 27 measured ones by 0.12 mm/s on average, and its splittings were typically a quarter off, and too large for tin(II)."}, "notes": ["The parameters are for atoms at rest. Velocities are for the γ ray of 23.87 keV. The splitting has the sign of eQVzz, for the excited level's tabulated quadrupole moment Q of −132 mb (Stone, IAEA, INDC(NDS)-0833, 2021).", "The hyperfine field rests on the calculated magnetic order, leaves out its orbital and dipolar parts, and isn't given as a value. At Sb in Pd₂MnSb it was 15% too large (Phys. Rev. C 13, OSTI 7362589).", "The isomer shift is against CaSnO₃ or SnO₂, from the density at the nucleus by a straight line that is fitted to the measured shifts of 27 sites. How well it ranks similar crystals hasn't been tested.", "Spin–orbit coupling is left out, which can move the gradients at and beside Au and Sn. In our tests it moved some heavy elements' by next to nothing, and Bi's in Bi₂Se₃ by over half.", "The gradients are those of the magnetic state, whose order, uneven filling of the orbitals or slight distortion can give a site a gradient or an asymmetry that the structure's symmetry forbids.", "The remaining notes are on the crystal's structure and ground state.", "r²SCAN can give a metal moments that are too large, or that the real one lacks, and can choose the wrong order."], "values": {"sites": {"Sn": {"isomer_shift_mm_per_s": 2.52, "quadrupole_splitting_mm_per_s": 1.04, "Vzz_1e21_V_per_m2": -12.6, "asymmetry": 0, "Vzz_axis": "along c (towards a neighbouring Mn)", "contact_hyperfine_field_T": null}}}, "structure": {"cell": {"a": 3.501, "c": 6.159}, "sites": [["Au", "2g", 0, 0, 0.2256], ["Mn", "1c", 0.5, 0.5, 0], ["Sn", "1d", 0.5, 0.5, 0.5]], "relaxed_in": "r²SCAN", "starting_structure": "a calculated one from the Alexandria database"}, "ground_state": {"method": "r²SCAN", "program": "dft", "energy_above_hull_meV_per_atom": 98, "magnetic_order": "ferromagnetic"}, "notes_on_the_results": {"notes": ["At Sn the calculation gives a contact hyperfine field of +22.1 T, counted as positive along the crystal's net spin moment.", "By Löwdin's projections, Sn's valence shell holds 1.74 s and 2.90 p electrons, of which the p orbital along the axis of Vzz holds 1.14 electrons, and the two across it 0.88 each on average. These counts move charge from anions to cations, so they compare only between sites with like neighbours, and to about 0.03 electron. In our tests such counts followed large changes of a gradient, but not always those of about 10%. In a few test crystals an s electron was worth about +3.6 mm/s of shift, and a p electron −0.4."]}, "run_times": {"this_property": ["r²SCAN single point with electric field gradients, 2 runs (4 atoms, spin-polarised): 33 s (5,202 k-points) and 71 s (13,312 k-points) on 16 vCPUs (AMD EPYC).", "r²SCAN single point (4 atoms, 2,744 k-points, spin-polarised): 77 s on 4 vCPUs (AMD EPYC).", "Together these used 33 vCPU-minutes."]}}